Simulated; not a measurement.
{"formula": "SrSeO3", "space_group": "P2_1/m", "property": "Bader charges", "method": {"name": "r²SCAN, with Bader's analysis of the density", "program": "our DFT code", "known_error": "In our tests on over 100 crystals, our DFT code's and VASP's mean charges of an element differed by 0.01 e in the median, and by about 0.3 e at most, in perchlorates, where our DFT code's match a calculation with all the electrons."}, "notes": ["A Bader charge is not an oxidation state: in a salt it's usually smaller, and in an alloy it also counts how the atoms share the space.", "Our own script averages the atoms' charges, and gives any maximum of the density on a bond between two like atoms of a non-metal or metalloid to those atoms.", "The remaining notes are on the crystal's structure and ground state.", "The gap in r²SCAN is typically 20 to 30% too narrow, by our tests."], "values": {"mean_charges_e": {"Sr": 1.69, "Se": 1.99, "O": -1.23}, "mean_basin_volumes_Å3": {"Sr": 17.0, "Se": 13.6, "O": 15.3}}, "structure": {"cell": {"a": 4.469, "b": 5.477, "c": 6.551, "beta": 107.27}, "sites": [["Sr", "2e", 0.1566, 0.25, 0.3], ["Se", "2e", 0.4327, 0.25, 0.8423], ["O", "2e", 0.8277, 0.25, 0.8901], ["O", "4f", 0.3221, 0.0104, 0.6708]], "relaxed_in": "r²SCAN", "starting_structure": "a measured one from the Crystallography Open Database"}, "ground_state": {"method": "r²SCAN", "program": "our DFT code", "energy_above_hull_meV_per_atom": 0, "magnetic_order": "none"}, "run_times": {"this_property": ["Our DFT code, r²SCAN single point with Bader charges (10 atoms, 270 k-points): 19 s on 4 vCPUs (AMD EPYC)."]}}